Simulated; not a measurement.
{"formula": "KFeAlH6", "space_group": "P312", "property": "refractive index and optical absorption", "method": {"name": "r²SCAN by independent particles, moved to HSE06's gap, without excitons, local fields, phonons or spin–orbit coupling", "program": "dft"}, "notes": ["The onsets share the error of HSE06's gap. In our tests on eight compounds of Cr, Fe, Co or Ni without moments, HSE06's gap was always wider than the measured one, by 0.5 to 2.3 eV, about as much as it lay above plain r²SCAN's.", "Coordinates of k are in the reciprocal axes of the conventional cell.", "The remaining notes are on the crystal's structure and ground state.", "The gap in r²SCAN is typically 20 to 30% too narrow, by our tests."], "caution": "Some of these results are doubtful; see the notes after them.", "values": {"refractive_index_at_long_wavelengths": 1.85, "electronic_permittivity": 3.43, "refractive_index_at_589_nm": 1.9, "refractive_index_at_589_nm_by_polarisation": {"across c": 1.95, "along c": 1.78}, "birefringence_at_long_wavelengths": 0.147, "birefringence_at_589_nm": 0.172, "abbe_number": 25, "onset_of_direct_absorption_at_1_per_μm_eV": 3.76, "onset_above_band_gap_eV": 0.21, "onset_of_direct_absorption_at_10_per_μm_eV": 4.13, "direct_absorption_at_589_nm_per_μm": 0, "efficiency_of_an_ideal_solar_cell_0.5_μm_thick_by_direct_absorption_percent": 0.5}, "structure": {"cell": {"a": 4.295, "c": 5.839}, "sites": [["K", "1a", 0, 0, 0], ["Fe", "1d", "1/3", "2/3", 0.5], ["Al", "1f", "2/3", "1/3", 0.5], ["H", "6l", 0.0391, 0.3821, 0.3328]], "relaxed_in": "r²SCAN", "starting_structure": "a calculated one from the Alexandria database"}, "ground_state": {"method": "r²SCAN", "program": "dft", "energy_above_hull_meV_per_atom": 0, "magnetic_order": "none"}, "notes_on_the_results": {"notes": ["The shift to HSE06's gap, of 1.78 eV, is probably set by d or f levels. It would then be false for the other transitions, and this spectrum far from the real one.", "Every transition is moved up by 1.78 eV, which makes the least direct gap 3.56 eV, as in HSE06. That is also its band gap, to within 0.02 eV.", "The transition across r²SCAN's least direct gap, at a point near k = (0.33, 0.33, 0.4), is forbidden or nearly so: its Kane energy 2|p|²/m is under 0.01 eV. No transition at that point up to 3.0 eV higher has a mean Kane energy of 1 eV.", "Some polarisation reaches 1 per μm at 3.72 eV, and at 3.95 eV all of them do, a spread of 0.23 eV. By axis, it is first reached at 3.72 eV across c and 3.95 eV along c.", "Up to 11 eV, the mean ε₂, smoothed by 0.1 eV, has 5 peaks, of which the lowest in energy and the most prominent are 1.1 at 4.3 eV, 1.6 at 5.5 eV, 3.9 at 7.3 eV and 5.1 at 8.0 eV.", "The shift exceeds the gap that it corrects, so the strength of the absorption near the edge is uncertain.", "If this gap lies between the filled and the empty d levels of Fe, HSE06 may overstate it, since in pyrite it sets such levels over 1 eV farther apart than GW does (Zhang and Jiang, 2021, Front. Chem. 9, 747972). The onsets would then be too high, and the index too low."], "on_the_method": {"known_error": "In our test on pyrite, in which so large a shift was set by d levels, this method put the edge of absorption over 1 eV too high."}}, "run_times": {"this_property": ["HSE06 single point with band energies (9 atoms, 108 k-points, bands at 5 k-points): 15 s on 16 vCPUs (Intel Xeon 6975P-C).", "r²SCAN single point with independent-particle optics (9 atoms, 245 k-points, 46 bands, k·p interpolation between the k-points): 18 s on 4 vCPUs (AMD EPYC).", "r²SCAN single point with independent-particle optics (9 atoms, 245 k-points, 1 k-point for the optics, 18 empty bands): 7 s on 4 vCPUs (AMD EPYC).", "Together these used 5.7 vCPU-minutes."]}}